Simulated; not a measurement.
{"formula": "La4Fe3IrSi4", "space_group": "P-4m2", "property": "electric field gradients and quadrupole couplings", "method": {"name": "r²SCAN", "program": "dft", "known_error": "These runs use the DFT code's usual PAW data, as the ground state did."}, "notes": ["The gradients are for atoms at rest. Vzz is the tensor's principal value of largest size. A coupling is the size of eQVzz/h, for the isotope's tabulated quadrupole moment Q (Stone, IAEA, INDC(NDS)-0833, 2021). A site's number counts its element's sites in the structure's order.", "Spin–orbit coupling is left out, which can move the gradients at and beside Ir. In our tests it moved some heavy elements' by next to nothing, and Bi's in Bi₂Se₃ by over half.", "The gradients are those of the magnetic state, whose order, uneven filling of the orbitals or slight distortion can give a site a gradient or an asymmetry that the structure's symmetry forbids. Where it makes a site's atoms differ, the largest is given. An NQR line leaves out the hyperfine field of that order, which would split it.", "The remaining notes are on the crystal's structure and ground state.", "r²SCAN puts the magnetic metals Cr, Fe and Co too low in energy beside many of their compounds, so one that has been made can seem unstable, most of all where that element is among its competing phases.", "r²SCAN can give a metal moments that are too large, or that the real one lacks, and can choose the wrong order."], "caution": "Some of these results are doubtful; see the notes after them.", "values": {"sites": {"La1": {"Vzz_1e21_V_per_m2": 3.01, "asymmetry": 0.03, "isotope": "139La", "quadrupole_coupling_size_MHz": 15.0, "highest_NQR_line_MHz": 3.21}, "La2": {"Vzz_1e21_V_per_m2": -0.55, "asymmetry": 0.71, "isotope": "139La", "quadrupole_coupling_size_MHz": 2.72, "highest_NQR_line_MHz": 0.552}, "Fe1": {"Vzz_1e21_V_per_m2": 1.65, "asymmetry": 0.67}, "Fe2": {"Vzz_1e21_V_per_m2": 1.73, "asymmetry": 0.81}, "Fe3": {"Vzz_1e21_V_per_m2": -5.83, "asymmetry": 0.21}, "Ir": {"Vzz_1e21_V_per_m2": 1.92, "asymmetry": 0.77, "Vzz_axis": "at right angles to c", "isotope": "191Ir", "quadrupole_coupling_size_MHz": 37.8, "highest_NQR_line_MHz": 20.7}, "Si1": {"Vzz_1e21_V_per_m2": 0.24, "asymmetry": 0.51}, "Si2": {"Vzz_1e21_V_per_m2": 1.08, "asymmetry": 0.12}}}, "structure": {"cell": {"a": 4.135, "c": 14.541}, "sites": [["La", "2g", 0, 0.5, 0.1571], ["La", "2g", 0, 0.5, 0.6578], ["Fe", "1a", 0, 0, 0], ["Fe", "1b", 0.5, 0.5, 0], ["Fe", "1c", 0.5, 0.5, 0.5], ["Ir", "1d", 0, 0, 0.5], ["Si", "2g", 0, 0.5, 0.417], ["Si", "2g", 0, 0.5, 0.9146]], "relaxed_in": "r²SCAN", "starting_structure": "a calculated one, made by putting other elements into a structure from the Materials Project or the Crystallography Open Database and relaxing it with the learned potential PET-OMat"}, "ground_state": {"method": "r²SCAN", "program": "dft", "energy_above_hull_meV_per_atom": 76, "magnetic_order": "antiferromagnetic"}, "notes_on_the_results": {"notes": ["By Löwdin's projections in the DFT code, Ir's d orbitals hold 8.02 electrons, and dxy + dx²−y² − (dxz + dyz)/2 − dz² is +0.07, with z along the axis of Vzz. These counts move charge from anions to cations, so they compare only between sites with like neighbours, and to about 0.03 electron. A positive imbalance makes Vzz more positive, but uneven p orbitals, which aren't counted, often outweigh it.", "The gradient at Ir is less sure than the known error says.", "At La1, La2, Fe1, Fe2, Fe3, Si1 and Si2, a coarser mesh of k-points may change the gradient by up to a quarter, or by 0.04 × 10²¹ V/m² where it is small.", "Where the asymmetry is near 1, Vzz's sign and axis say little.", "The remaining notes are on the crystal's structure and ground state.", "In its magnetic order, a distortion strains the crystal by up to 0.5%, which is averaged out in the structure that is given."]}, "run_times": {"this_property": ["r²SCAN single point with electric field gradients (24 atoms, 384 k-points, spin-polarised): 3.5 min on 16 vCPUs (Intel Xeon).", "r²SCAN single point with electric field gradients on a coarser k-mesh as a check (24 atoms, 196 k-points, spin-polarised): 12 min on 16 vCPUs (Intel Xeon).", "r²SCAN single point (24 atoms, 196 k-points, spin-polarised): 11 min on 32 vCPUs (AMD EPYC).", "Together these used 10 vCPU-hours."]}}